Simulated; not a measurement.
{"formula": "K6Si2O7", "space_group": "P2_1/c", "property": "point defect", "of": {"defect": "P on Si's site"}, "method": {"name": "r²SCAN supercell at one k-point, searched from several starting structures in PBEsol, corrected for its size, and set against HSE06's band edges", "program": "VASP 6.6.1, with our DFT code for the band edges and the permittivity, and pydefect 0.10.1 for the correction"}, "notes": ["Charges from +1 to −1 were calculated, in a supercell of 60 atoms whose images lie 10.9 Å apart. There, at one mean-value k-point, away from Γ, VASP relaxed twelve defect structures with PBEsol, and then, with r²SCAN, the best at each charge that the defect held. A relaxation stops, often at its first step in the second functional, once it is predicted to gain under 4 meV more in the first or 8 meV in the second, and that gain is counted. One that runs out of steps may have up to 50 meV left. The size correction (after Kumagai and Oba) uses a static permittivity of 6.3 to 7.8 by axis.", "The remaining notes are on the crystal's structure and ground state.", "The gap in r²SCAN is typically 20 to 30% too narrow, by our tests."], "caution": "Some of these results are doubtful; see the notes after them.", "structure": {"cell": {"a": 6.436, "b": 8.87, "c": 10.855, "beta": 124.88}, "sites": [["K", "4e", 0.1028, 0.2179, 0.2224], ["K", "4e", 0.2931, 0.5262, 0.0454], ["K", "4e", 0.4708, 0.149, 0.0857], ["Si", "4e", 0.174, 0.636, 0.6263], ["O", "2a", 0, 0, 0], ["O", "4e", 0.0054, 0.2147, 0.4346], ["O", "4e", 0.2391, 0.5818, 0.7878], ["O", "4e", 0.4279, 0.6589, 0.6287]], "relaxed_in": "r²SCAN", "starting_structure": "a measured one from the Crystallography Open Database"}, "values": {"host_band_gap_eV": 5.25, "stable_charges": [1, -1], "further_charges_may_be_stable": true, "transition_levels": [{"charges": "+1/-1", "above_valence_band_eV": 4.58, "below_conduction_band_eV": 0.67}], "formation_energy_with_fermi_level_at_valence_band_top_eV": {"+1": -2.58, "-1": 6.59}, "formation_energy_with_fermi_level_in_mid_gap_eV": 0.05, "growth_for_these_energies": {"favours_the_defect": "most", "chemical_potentials_from_elements_at_0_K_eV": {"P": -1.08, "Si": -1.92}, "in_equilibrium_with": ["solid K₃P from the Materials Project", "solid K₃PO₄ from the Materials Project"]}}, "ground_state": {"method": "r²SCAN", "program": "our DFT code", "energy_above_hull_meV_per_atom": 0, "magnetic_order": "none"}, "notes_on_the_results": {"notes": ["Aligned by the mean electrostatic potential, HSE06's valence-band top lies 0.78 eV below r²SCAN's, and its conduction-band bottom 0.22 eV above r²SCAN's, whose gap is 4.24 eV with the supercell's settings. Unless it is said below, a deep level stays put while those edges move, so its depth changes by that edge's shift.", "The level (+1/−1) is where those two charges cross, but the charge 0 may be stable between them, since the search for a trapped electron found only one that has at most a quarter of its orbital on any one atom, and whose depth this method can't give. Such a carrier can still be a small polaron that one atom shares with its neighbours. By r²SCAN or r²SCAN+rVV10, with the self-interaction taken out, most that we examined had over two thirds of their orbital on seven atoms. The charge of −1 may not be stable at all, since the state at a charge of 0 may lie lower.", "At a charge of +1, it has 4 O at 1.53 to 1.58 Å, where Si had 4 O at 1.62 to 1.68 Å. At a charge of −1, it has 3 O at 1.61 Å, where Si had 4 O at 1.62 to 1.68 Å (of which 1 O is now 2.92 Å away), and lies 0.4 Å off the site, and 2 O atoms have moved 1.0 to 1.3 Å away from the defect's site.", "These further numbers aren't settled. A state at a charge of 0 isn't counted, since a carrier might trap itself more deeply. If it is counted, then by r²SCAN's own states, at +1, 0 and −1, (+1/0) lies 0.26 eV inside the conduction band. At a charge of 0 the search for a trapped electron found one that is bound by 0.61 eV, but only 20% of it lies on its leading atom. The distortion that traps the electron costs 3.02 eV, so that its light would peak at 1.63 eV.", "O₂ is taken as no richer than at 1000 K and 1 bar, and all else is at 0 K. With the Fermi level less than 2.58 eV above the valence-band top its energy is below zero, so it would form until it had pushed the Fermi level back.", "Only the nearest neighbours are listed, so longer bonds may be left out. HSE06 often makes so wide a gap too narrow, by a few tenths of an eV or, in the widest, by over 2 eV, so levels may lie further from one edge or both than is given, and one just inside the true gap may be missed. The edges' error also passes into the formation energies of charged states, and of those with a shallow or localised carrier."], "on_the_method": {"known_error": "Twenty donors' levels were 0.15 eV from measured ones on average, but the seven deeper than 0.1 eV were 0.4 off and the worst 1.4; formation energies were 0.5 eV off for Schottky and Frenkel pairs, nearly all in halides, and a like calculation of neutral oxygen vacancies was 0.8 eV off."}}, "run_times": {"this_property": ["Our DFT code, r²SCAN single point (30 atoms, 24 k-points): 13 s on 4 vCPUs (AMD EPYC).", "Our DFT code, HSE06 single point (30 atoms, 12 k-points): 91 s on 16 vCPUs (AMD EPYC).", "Our DFT code, r²SCAN single point with band energies (30 atoms, 40 k-points, bands at 4 k-points): 10 s on 16 vCPUs (AMD EPYC).", "Our DFT code, r²SCAN DFPT Γ-point phonons, permittivity and Born charges with their ground state (30 atoms, 24 k-points, further k-points of its own for the field's response): 84 s on 16 vCPUs (AMD EPYC).", "pydefect, finite-size charge corrections, 15 runs: 2 to 3 s each on 4 vCPUs (Intel Xeon), summing to 32 s.", "Its runs, timed or not, include those on the perfect crystal, and any on an element, but not those behind its hull of competing phases."]}}